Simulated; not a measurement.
{"formula": "BaCa5", "space_group": "P-62m", "property": "magnetic moments under pressure", "method": {"name": "r²SCAN, from cells of slightly less and more volume with the shape and atoms relaxed, at 0 K", "program": "dft", "known_error": "In our tests of r²SCAN on three strongly magnetic metals, the net moment's fall with pressure was within 12% of the measured one in two of them, but three times too small in YFe₂, and in 29 crystals whose d ln m/d ln V was 1 or more, another meta-GGA found no magnetic order in half, and typically differed by a factor of two in the rest."}, "caution": "Some of these results are doubtful; see the notes after them.", "structure": {"cell": {"a": 7.021, "c": 6.543}, "sites": [["Ba", "1a", 0, 0, 0], ["Ca", "2c", "1/3", "2/3", 0], ["Ca", "3g", 0.3476, 0, 0.5]], "relaxed_in": "r²SCAN", "starting_structure": "a calculated one from the Alexandria database"}, "values": {"log_moment_slope_with_log_volume": -0.42, "hydrostatic_bulk_modulus_GPa": 14.9}, "ground_state": {"method": "r²SCAN", "program": "dft", "energy_above_hull_meV_per_atom": 0, "magnetic_order": "ferromagnetic", "kind_of_order_is_decided_in_this_method": false}, "notes_on_the_results": {"notes": ["With 2% less and more volume (steps of 0.02 in ln V), and the shape and atoms relaxed, in the same magnetic order, the pressure changes by +0.31 and −0.29 GPa, which is a bulk modulus of 14.9 GPa. Each 1% of volume changes a by 0.34% and c by 0.33%.", "The integral of the spin density's size, which is 0.56 μB per atom, changes by +0.83% when squeezed and by −0.86% when stretched, so d ln m/d ln V is −0.42. The net moment changes by −0.008 and +0.008 μB per formula unit.", "Its elastic constants didn't settle whether the structure is mechanically stable, and these results are for it with its symmetry kept.", "The remaining notes are on the crystal's structure and ground state.", "The magnetic order is undecided, since a rougher run with opposed spins, which are slight within the atomic spheres, ended near or below parallel spins and wasn't followed up. DFT often gives a metal weak moments that the real one lacks, so this one's may not be real."]}, "run_times": {"this_property": ["r²SCAN relaxation in a fixed cell, 6 runs (6 atoms, 392 k-points, spin-polarised): from 17 s (2 steps) to 68 s (3 steps) on 16 vCPUs, summing to 3.9 min."]}}